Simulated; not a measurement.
{"series": "Binding of L, with a charge of −1, to give Sr(II) with 1 × L, at a net charge of +1", "what_changes": "the ligand L", "about": "These values are gathered from the members' own records, and the series may have further members that aren't given here. A pair of members is compared in the methods that have both. The methods disagree on it if two put it in opposite orders, each by more than any stated margin, and it's otherwise too close to tell if one is within that margin. Signs are counted likewise. A percentage is null where the mean size is within the margin. Agreement between methods doesn't show that they're right.", "quantities": [{"quantity": "log₁₀ K of binding, with 12 outer waters", "methods_and_checks": ["Single points in def2-TZVPD and SMD water, with any CCSD(T) in a local approximation (DLPNO) and near its basis limit, on B3LYP-D4's structures and vibrations of the lowest forms that a learned potential proposed, at 25 °C. Any CCSD(T) has ωB97M-V's outer waters. All methods share their arrangements, which scatter by about 6 kJ/mol a solute, so small differences between members may be chance. Against 553 binding constants that were measured, or follow from measured constants, ωB97M-V's values with 12 outer waters were 2.5 powers of ten off on average (50% of their mean size), with a mean error of +1.8. The other methods' average misses were: PBE0-D3(BJ) 3.3, r²SCAN-D4 2.9, CCSD(T) 2.5 (on 131). Between like-charged cases that differ only in the ion or the ligand, the 2741 changes were off by 67% of their measured mean size, and 92% of the 1754 of a power of ten or more had the right sign. Within one oxidation state, the 2708 changes were off by 67% of their measured mean size, and 92% of the 1736 of a power of ten or more had the right sign. The check of ωB97M-V, whose marks were 2 powers of ten, 50% and 85%, was missed."], "members": [{"member": "acetate, as C₂H₃O₂⁻", "note": "[Sr(H₂O)₉]²⁺ + C₂H₃O₂⁻ ⇌ [Sr(C₂H₃O₂)(H₂O)₈]⁺ + H₂O.", "ωB97M-V": 1.2, "PBE0-D3(BJ)": 1.2, "r²SCAN-D4": 1.0}, {"member": "acetylacetonate, as C₅H₇O₂⁻", "note": "[Sr(H₂O)₉]²⁺ + C₅H₇O₂⁻ ⇌ [Sr(C₅H₇O₂)(H₂O)₆]⁺ + 3 H₂O.", "ωB97M-V": 4.0, "PBE0-D3(BJ)": 6.6, "r²SCAN-D4": 4.6}, {"member": "bromide, as Br⁻", "note": "[Sr(H₂O)₉]²⁺ + Br⁻ ⇌ [SrBr(H₂O)₇]⁺ + 2 H₂O.", "ωB97M-V": -1.4, "PBE0-D3(BJ)": 0.8, "r²SCAN-D4": -1.3}, {"member": "chloride, as Cl⁻", "note": "[Sr(H₂O)₉]²⁺ + Cl⁻ ⇌ [SrCl(H₂O)₇]⁺ + 2 H₂O.", "ωB97M-V": -1.6, "PBE0-D3(BJ)": 0.4, "r²SCAN-D4": -1.2}, {"member": "fluoride, as F⁻", "note": "[Sr(H₂O)₉]²⁺ + F⁻ ⇌ [SrF(H₂O)₇]⁺ + 2 H₂O.", "ωB97M-V": 3.0, "PBE0-D3(BJ)": 4.8, "r²SCAN-D4": 3.9}, {"member": "glycinate, as C₂H₄NO₂⁻", "note": "[Sr(H₂O)₉]²⁺ + C₂H₄NO₂⁻ ⇌ [Sr(C₂H₄NO₂)(H₂O)₇]⁺ + 2 H₂O.", "ωB97M-V": -2.9, "PBE0-D3(BJ)": -1.8, "r²SCAN-D4": -3.2}, {"member": "nitrate, as NO₃⁻", "note": "[Sr(H₂O)₉]²⁺ + NO₃⁻ ⇌ [Sr(NO₃)(H₂O)₈]⁺ + H₂O.", "ωB97M-V": 0.8, "PBE0-D3(BJ)": 1.6, "r²SCAN-D4": 1.5}, {"member": "phosphate, as H₂PO₄⁻", "note": "[Sr(H₂O)₉]²⁺ + H₂PO₄⁻ ⇌ [Sr(H₂PO₄)(H₂O)₇]⁺ + 2 H₂O.", "ωB97M-V": -0.9, "PBE0-D3(BJ)": 1.1, "r²SCAN-D4": -0.8}, {"member": "silicate, as H₃SiO₄⁻", "note": "[Sr(H₂O)₉]²⁺ + H₃SiO₄⁻ ⇌ [Sr(H₃SiO₄)(H₂O)₆]⁺ + 3 H₂O.", "ωB97M-V": -2.0, "PBE0-D3(BJ)": -0.3, "r²SCAN-D4": -2.5}], "agreement": {"margin": 0.5, "all methods": {"on_each_member's_sign": {"agree": 5, "disagree": 2, "too_close_to_tell": 2}, "on_each_pair's_order": {"agree": 28, "disagree": 0, "too_close_to_tell": 8}}, "PBE0-D3(BJ) against ωB97M-V": {"on_each_member's_sign": {"agree": 5, "disagree": 2, "too_close_to_tell": 2}, "on_each_pair's_order": {"agree": 29, "disagree": 0, "too_close_to_tell": 7}, "mean_difference": 1.58, "mean_absolute_difference_as_percent_of_the_mean_size": 79.8, "mean_absolute_difference_in_changes_between_members_as_percent_of_their_mean_size": 33.1}, "r²SCAN-D4 against ωB97M-V": {"on_each_member's_sign": {"agree": 9, "disagree": 0}, "on_each_pair's_order": {"agree": 31, "disagree": 0, "too_close_to_tell": 5}, "mean_difference": 0.2, "mean_absolute_difference_as_percent_of_the_mean_size": 21.3, "mean_absolute_difference_in_changes_between_members_as_percent_of_their_mean_size": 20.8}}}, {"quantity": "log₁₀ K of binding, with no outer waters", "methods_and_checks": ["Single points in def2-TZVPD and SMD water, with any CCSD(T) in a local approximation (DLPNO) and near its basis limit, on B3LYP-D4's structures and vibrations of the lowest forms that a learned potential proposed, at 25 °C. Each species' form was chosen by ωB97M-V, allowing for outer waters, and so needn't be its lowest without them, or in another method. Against 553 binding constants that were measured, or follow from measured constants, ωB97M-V's values with no outer waters were 9.3 powers of ten off on average (185% of their mean size), with a mean error of +9.3. The other methods' average misses were: PBE0-D3(BJ) 10.0, r²SCAN-D4 10.1, LC-ωPBE-D3(BJ) 10.4, CCSD(T) 9.1 (on 188). Between like-charged cases that differ only in the ion or the ligand, the 2741 changes were off by 121% of their measured mean size, and 93% of the 1754 of a power of ten or more had the right sign. Within one oxidation state, the 2708 changes were off by 120% of their measured mean size, and 93% of the 1736 of a power of ten or more had the right sign. The check of ωB97M-V, whose marks were 2 powers of ten, 50% and 85%, was missed."], "members": [{"member": "acetate, as C₂H₃O₂⁻", "note": "[Sr(H₂O)₉]²⁺ + C₂H₃O₂⁻ ⇌ [Sr(C₂H₃O₂)(H₂O)₈]⁺ + H₂O.", "ωB97M-V": 2.5, "PBE0-D3(BJ)": 3.0, "r²SCAN-D4": 3.3, "LC-ωPBE-D3(BJ)": 2.1}, {"member": "acetylacetonate, as C₅H₇O₂⁻", "note": "[Sr(H₂O)₉]²⁺ + C₅H₇O₂⁻ ⇌ [Sr(C₅H₇O₂)(H₂O)₆]⁺ + 3 H₂O.", "ωB97M-V": 7.9, "PBE0-D3(BJ)": 8.4, "r²SCAN-D4": 7.3, "LC-ωPBE-D3(BJ)": 8.9}, {"member": "bromide, as Br⁻", "note": "[Sr(H₂O)₉]²⁺ + Br⁻ ⇌ [SrBr(H₂O)₆]⁺ + 3 H₂O.", "ωB97M-V": 2.5, "PBE0-D3(BJ)": 3.7, "r²SCAN-D4": 2.1, "LC-ωPBE-D3(BJ)": 4.4}, {"member": "chloride, as Cl⁻", "note": "[Sr(H₂O)₉]²⁺ + Cl⁻ ⇌ [SrCl(H₂O)₇]⁺ + 2 H₂O.", "ωB97M-V": 4.2, "PBE0-D3(BJ)": 5.4, "r²SCAN-D4": 4.5, "LC-ωPBE-D3(BJ)": 5.3}, {"member": "fluoride, as F⁻", "note": "[Sr(H₂O)₉]²⁺ + F⁻ ⇌ [SrF(H₂O)₇]⁺ + 2 H₂O.", "ωB97M-V": 10.8, "PBE0-D3(BJ)": 11.9, "r²SCAN-D4": 12.0, "LC-ωPBE-D3(BJ)": 11.2}, {"member": "glycinate, as C₂H₄NO₂⁻", "note": "[Sr(H₂O)₉]²⁺ + C₂H₄NO₂⁻ ⇌ [Sr(C₂H₄NO₂)(H₂O)₇]⁺ + 2 H₂O.", "ωB97M-V": 4.5, "PBE0-D3(BJ)": 6.0, "r²SCAN-D4": 5.5, "LC-ωPBE-D3(BJ)": 5.4}, {"member": "nitrate, as NO₃⁻", "note": "[Sr(H₂O)₉]²⁺ + NO₃⁻ ⇌ [Sr(NO₃)(H₂O)₈]⁺ + H₂O.", "ωB97M-V": 0.0, "PBE0-D3(BJ)": -0.1, "r²SCAN-D4": 0.3, "LC-ωPBE-D3(BJ)": -0.7}, {"member": "phosphate, as H₂PO₄⁻", "note": "[Sr(H₂O)₉]²⁺ + H₂PO₄⁻ ⇌ [Sr(H₂PO₄)(H₂O)₇]⁺ + 2 H₂O.", "ωB97M-V": 2.8, "PBE0-D3(BJ)": 4.1, "r²SCAN-D4": 3.1, "LC-ωPBE-D3(BJ)": 3.8}, {"member": "silicate, as H₃SiO₄⁻", "note": "[Sr(H₂O)₉]²⁺ + H₃SiO₄⁻ ⇌ [Sr(H₃SiO₄)(H₂O)₆]⁺ + 3 H₂O.", "ωB97M-V": 4.9, "PBE0-D3(BJ)": 6.3, "r²SCAN-D4": 5.1, "LC-ωPBE-D3(BJ)": 6.8}], "agreement": {"margin": 0.5, "all methods": {"on_each_member's_sign": {"agree": 8, "disagree": 0, "too_close_to_tell": 1}, "on_each_pair's_order": {"agree": 31, "disagree": 2, "too_close_to_tell": 3}}, "PBE0-D3(BJ) against ωB97M-V": {"on_each_member's_sign": {"agree": 8, "disagree": 0, "too_close_to_tell": 1}, "on_each_pair's_order": {"agree": 31, "disagree": 0, "too_close_to_tell": 5}, "mean_difference": 0.956, "mean_absolute_difference_as_percent_of_the_mean_size": 21.9, "mean_absolute_difference_in_changes_between_members_as_percent_of_their_mean_size": 16.4}, "r²SCAN-D4 against ωB97M-V": {"on_each_member's_sign": {"agree": 8, "disagree": 0, "too_close_to_tell": 1}, "on_each_pair's_order": {"agree": 31, "disagree": 0, "too_close_to_tell": 5}, "mean_difference": 0.344, "mean_absolute_difference_as_percent_of_the_mean_size": 12.7, "mean_absolute_difference_in_changes_between_members_as_percent_of_their_mean_size": 19.1}, "LC-ωPBE-D3(BJ) against ωB97M-V": {"on_each_member's_sign": {"agree": 8, "disagree": 0, "too_close_to_tell": 1}, "on_each_pair's_order": {"agree": 31, "disagree": 0, "too_close_to_tell": 5}, "mean_difference": 0.789, "mean_absolute_difference_as_percent_of_the_mean_size": 23.2, "mean_absolute_difference_in_changes_between_members_as_percent_of_their_mean_size": 28.5}}}, {"quantity": "the product's shortest bond from the centre to that ligand, in Å", "methods_and_checks": ["B3LYP-D4 in C-PCM water, with no outer waters. Each species' form was chosen by ωB97M-V, allowing for outer waters, and so needn't be its lowest without them, or in another method."], "members": [{"member": "acetate, as C₂H₃O₂⁻", "note": "In [Sr(C₂H₃O₂)(H₂O)₈]⁺.", "B3LYP-D4": 2.62}, {"member": "acetylacetonate, as C₅H₇O₂⁻", "note": "In [Sr(C₅H₇O₂)(H₂O)₆]⁺.", "B3LYP-D4": 2.484}, {"member": "bromide, as Br⁻", "note": "In [SrBr(H₂O)₆]⁺.", "B3LYP-D4": 3.031}, {"member": "chloride, as Cl⁻", "note": "In [SrCl(H₂O)₇]⁺.", "B3LYP-D4": 3.034}, {"member": "fluoride, as F⁻", "note": "In [SrF(H₂O)₇]⁺.", "B3LYP-D4": 2.393}, {"member": "glycinate, as C₂H₄NO₂⁻", "note": "In [Sr(C₂H₄NO₂)(H₂O)₇]⁺.", "B3LYP-D4": 2.616}, {"member": "nitrate, as NO₃⁻", "note": "In [Sr(NO₃)(H₂O)₈]⁺.", "B3LYP-D4": 2.745}, {"member": "phosphate, as H₂PO₄⁻", "note": "In [Sr(H₂PO₄)(H₂O)₇]⁺.", "B3LYP-D4": 2.537}, {"member": "silicate, as H₃SiO₄⁻", "note": "In [Sr(H₃SiO₄)(H₂O)₆]⁺.", "B3LYP-D4": 2.581}]}]}